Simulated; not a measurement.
{"formula": "CoPt", "space_group": "Cm", "property": "relaxed structure and formation energy", "method": {"name": "r²SCAN", "program": "our DFT code", "known_error": "On magnetic metals in our tests, it missed measured formation enthalpies by 0.08 eV per atom and volumes by 2% on average. Its competing phases and elements may have used any of our builds. Put on one zero, their energies agreed within 0.13 meV per atom in nine of ten, but about one magnetic run in fifty ended in another state."}, "notes": ["A learned potential took the relaxation's first steps, and DFT finished it. No distortion of lower symmetry was looked for, except any that an order of spins or orbitals brings, so the crystal may be unstable against one.", "The values with spin–orbit coupling rest on a further run, with no atom moved and the spins started along c. All the others leave it out. In our tests on six compounds, our DFT code and VASP differed by 0.01 eV per atom on average in the coupling's effect on the formation energy.", "The hull is built from a list of measured and predicted phases of these elements, in the same method. Most of those were relaxed by a learned potential and then loosely by DFT, which in a few left the potential's cell as it was.", "In our tests the cohesive energies of 22 transition metals missed by 0.4 eV per atom on average, and a compound carries its elements' errors in proportion.", "The states at the Fermi level are averaged over about 0.1 eV.", "A label such as Co1 counts that element's sites, in the structure's order.", "The formation energy is relative to ferromagnetic fcc Co (lower in r²SCAN than its usual form) and fcc Pt.", "r²SCAN puts the magnetic metals Cr, Fe and Co too low in energy beside many of their compounds, so one that has been made can seem unstable, most of all where that element is among its competing phases. In our tests, the formation energies of CoSb, Co₂P, Zr₂Co, HfCo₂, FeGe, FeSi and Cr₃Si lay about 0.1 to 0.2 eV per atom above measured ones, but those of Pt's alloys with Cr or Fe (CrPt₃, FePt, FePt₃ and Fe₃Pt) lay about as far below.", "r²SCAN can give a metal moments that are too large, or that the real one lacks, and can choose the wrong order."], "structure": {"cell": {"a": 9.673, "b": 2.686, "c": 6.405, "beta": 106.09}, "sites": [["Co", "2a", 0, 0, 0], ["Co", "2a", 0.0624, 0, 0.5881], ["Co", "2a", 0.3936, 0, 0.2642], ["Pt", "2a", 0.3555, 0, 0.661], ["Pt", "2a", 0.6659, 0, 0.3192], ["Pt", "2a", 0.719, 0, 0.927]], "relaxed_in": "r²SCAN", "before_relaxation": {"source": "a calculated one from the Alexandria database", "space_group": "Cm", "cell": {"a": 9.711, "b": 2.703, "c": 6.462, "beta": 106.37}, "sites": [["Co", "2a", 0, 0, 0], ["Co", "2a", 0.0623, 0, 0.5836], ["Co", "2a", 0.3961, 0, 0.2649], ["Pt", "2a", 0.3559, 0, 0.6612], ["Pt", "2a", 0.6686, 0, 0.3178], ["Pt", "2a", 0.7195, 0, 0.9259]]}}, "values": {"formation_energy_eV_per_atom": -0.089, "energy_above_hull_meV_per_atom": 49, "cohesive_energy_eV_per_atom": 5.29, "band_gap_eV": 0.0, "states_at_fermi_level_per_eV_per_atom": 0.71, "unenhanced_sommerfeld_coefficient_mJ_per_K2_per_mol_of_atoms": 1.67, "density_g_per_cm3": 15.83, "volume_Å3_per_atom": 13.32, "magnetic_order": "ferromagnetic", "kind_of_order_is_decided_in_this_method": true, "net_moment_μB_per_formula_unit": 2.42, "formation_energy_with_spin_orbit_eV_per_atom": -0.078, "band_gap_with_spin_orbit_eV": 0.0, "states_at_fermi_level_with_spin_orbit_per_eV_per_atom": 0.73, "dimensions_of_bonding": 3, "is_polar": true, "nearest_neighbours_Å": {"Co–Pt": 2.56, "Co–Co": 2.59}, "neighbours": {"Co1": "5 Co (2 at 2.59, 2 at 2.69 and 1 at 2.86 Å) and 7 Pt at 2.60 to 2.66 Å [anticuboctahedron]", "Co2": "7 Pt at 2.56 to 2.74 Å and 5 Co (2 at 2.63, 2 at 2.69 and 1 at 2.86 Å) [anticuboctahedron]", "Co3": "6 Pt at 2.56 to 2.70 Å and 6 Co (2 at 2.59, 2 at 2.63 and 2 at 2.69 Å) [anticuboctahedron]", "Pt1": "6 Co at 2.56 to 2.74 Å and 6 Pt (2 at 2.69, 2 at 2.77 and 2 at 2.78 Å) [anticuboctahedron]", "Pt2": "7 Co at 2.56 to 2.68 Å and 5 Pt (2 at 2.69, 1 at 2.70 and 2 at 2.78 Å) [anticuboctahedron]", "Pt3": "7 Co at 2.63 to 2.70 Å and 5 Pt (2 at 2.69, 1 at 2.70 and 2 at 2.77 Å) [anticuboctahedron]"}, "lowest_mixture_of_other_formulas": [{"formula": "CoPt2", "space_group": "I4/mmm", "share_of_atoms": 0.6, "formation_energy_eV_per_atom": -0.152, "structure_is_from": "Alexandria"}, {"formula": "Co3Pt", "space_group": "P6_3/mmc", "share_of_atoms": 0.4, "formation_energy_eV_per_atom": -0.117, "structure_is_from": "the Materials Project"}], "energy_above_that_mixture_meV_per_atom": 49}, "measured": ["Measured on PtCo (phase not stated): band gap 0 eV (metallic, no gap).", "Measured on CoPt (P4/mmm): density 15.7 g/cm³ (permanent-magnet alloy, 76.7 wt% Pt).", "Measured on CoPt (P4/mmm): density 15.5 g/cm³.", "Measured on PtCo (P4/mmm): density 15.5 g/cm³ (permanent magnet grade).", "Measured on CoPt (P4/mmm): formation enthalpy -26.8 kJ/mol (ordered).", "Measured on CoPt (P4/mmm): formation enthalpy -25 kJ/mol, or -0.13 eV/atom (thermochemical compilation).", "Measured on CoPt (P4/mmm): saturation moment per atom 1.2 μB (magnetization).", "Measured on CoPt (CuAu type, P4/mmm): saturation moment per atom 1 μB (0 K, ordered state).", "Measured on CoPt (tetragonal, P4/mmm): saturation moment per atom 1.18 μB (low temperature).", "Measured on CoPt (P4/mmm): volume 13.34 Å³/atom (diffraction)."], "notes_on_the_results": {"notes": ["Another structure of this formula, a measured one (COD 1525472) in space group P4/mmm, lies 47 meV per atom below the crystal. That structure has a formation energy of −0.136 eV per atom and 13.3 Å³ per atom, and is listed with 2 atoms in its primitive cell. On its own mesh of k-points, that structure's gap is zero in r²SCAN."]}, "run_times": {"relaxation_and_ground_state": ["The learned potential PET-OMat, first guess at the structure, which DFT may not use (6 atoms): 7 s on 4 vCPUs (AMD EPYC).", "Our DFT code, r²SCAN single point, 4 runs: from 17 s (12 atoms, 60 k-points, spin-polarised) to 45 s (6 atoms, 640 k-points, spin-polarised, light settings) on 4 vCPUs (AMD EPYC), summing to 1.8 min.", "Our DFT code, r²SCAN single point, 28 runs (spin-polarised): from 13 s (6 atoms, 648 k-points, light settings) to 1.8 min (12 atoms, 320 k-points, light settings) on 16 vCPUs, summing to 20 min.", "Our DFT code, r²SCAN relaxation, 6 runs (spin-polarised): from 40 s (6 atoms, 480 k-points, 9 steps) to 2.2 min (12 atoms, 270 k-points, 8 steps) on 16 vCPUs (AMD EPYC), summing to 7.7 min.", "Our DFT code, r²SCAN single point with band energies, 2 runs (6 atoms, 1,152 k-points, bands at 388 k-points, spin-polarised): 48 to 49 s each on 16 vCPUs (AMD EPYC).", "Our DFT code, r²SCAN single point with density of states (6 atoms, 240 k-points, 1,920-point k-mesh for the density of states, spin-polarised): 31 s on 16 vCPUs (AMD EPYC).", "Our DFT code, r²SCAN+SOC single point with density of states (6 atoms, 240 k-points, 1,920-point k-mesh for the density of states): 77 s on 16 vCPUs (AMD EPYC).", "Together these used 8.4 vCPU-hours."]}}